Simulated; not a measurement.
{"formula": "In4AsP3", "space_group": "Amm2", "property": "point defect", "of": {"defect": "Ge on P's site", "site": ["P", "2b", 0.5, 0, 0.371]}, "method": {"name": "r²SCAN+rVV10 supercell at one k-point, searched from several starting structures in PBEsol, corrected for its size, and set against HSE06's band edges", "program": "VASP 6.6.1, with our DFT code for the band edges and the permittivity, and pydefect 0.10.1 for the correction", "known_error": "Twenty-four acceptors' levels were 0.26 eV from measured ones on average, and mostly too deep; formation energies were 0.5 eV off for Schottky and Frenkel pairs, nearly all in halides, and a like calculation of neutral oxygen vacancies was 0.8 eV off."}, "notes": ["Charges from +1 to −3 were calculated, in a supercell of 48 atoms whose images lie 11.1 Å apart. There, at one mean-value k-point, away from Γ, VASP relaxed 15 defect structures with PBEsol, and then, with r²SCAN+rVV10, the best at each charge that the defect held. A relaxation stops, often at its first step in the second functional, once it is predicted to gain under 4 meV more in the first or 8 meV in the second, and that gain is counted. One that runs out of steps may have up to 50 meV left. The size correction (after Kumagai and Oba) uses a static permittivity of 13.1 to 13.2 by axis. Of two sites it is on the one that is lowest at a charge of −1, by 0.04 eV in PBEsol. Its other charges were started only there, and on another site its levels may differ."], "caution": "Some of these results are doubtful; see the notes after them.", "values": {"host_band_gap_eV": 1.1, "stable_charges": [0, -1], "transition_levels": [{"charges": "0/-1", "above_valence_band_eV": 0.14, "below_conduction_band_eV": 0.96, "kind": "probably a shallow acceptor"}], "formation_energy_with_fermi_level_at_valence_band_top_eV": {"0": 1.1, "-1": 1.24}, "formation_energy_with_fermi_level_in_mid_gap_eV": 0.69, "growth_for_these_energies": {"favours_the_defect": "most", "chemical_potentials_from_elements_at_0_K_eV": {"Ge": 0.0, "P": -0.7}, "in_equilibrium_with": ["elemental Ge", "elemental In", "solid InAs from the Materials Project"]}, "unpaired_electrons": {"0": 1, "-1": 0}}, "structure": {"cell": {"a": 4.195, "b": 8.392, "c": 11.87}, "sites": [["In", "2a", 0, 0, 0], ["In", "2a", 0, 0, 0.4955], ["In", "4e", 0.5, 0.2456, 0.2438], ["As", "2b", 0.5, 0, 0.8704], ["P", "2b", 0.5, 0, 0.371], ["P", "4d", 0, 0.2493, 0.6208]], "relaxed_in": "r²SCAN+rVV10", "starting_structure": "a calculated one from the Materials Project"}, "ground_state": {"method": "r²SCAN+rVV10", "program": "our DFT code", "energy_above_hull_meV_per_atom": 4, "magnetic_order": "none"}, "notes_on_the_results": {"notes": ["Aligned by the mean electrostatic potential, HSE06's valence-band top lies 0.20 eV below r²SCAN+rVV10's, and its conduction-band bottom 0.13 eV above r²SCAN+rVV10's, whose gap is 0.77 eV with the supercell's settings. Unless it is said below, a deep level stays put while those edges move, so its depth changes by that edge's shift.", "At a charge of 0 the hole has a wide orbital made of the band's own states, so that hole's energy is counted from the valence-band top, and moves with it from r²SCAN to HSE06.", "At a charge of −1, it has 4 In at 2.56 Å, where P had 4 In at 2.56 Å. At a charge of 0, with one unpaired electron, it has 4 In at 2.56 to 2.61 Å, where P had 4 In at 2.56 Å.", "These energies put the crystal 4 meV per atom above its competing phases of other formulas, which is within the functional's error, so it is taken as level with them, which narrows the chemical potentials' range or fixes them.", "With the Fermi level at the valence-band top, the formation energy is 1.21 eV at a charge of +1. By these runs that charge is never stable, and in a larger cell the defect may not keep it.", "The level (0/−1) is probably shallow, since nearly all of its depth is the correction for the cell's size. Only the nearest neighbours are listed, so longer bonds may be left out.", "The remaining notes are on the crystal's structure and ground state.", "At its size, the gap in r²SCAN+rVV10 is typically 20 to 40% too narrow, by our tests, and can be under half the real one."]}, "run_times": {"this_property": ["Our DFT code, r²SCAN single point, 2 runs (8 atoms): 9 s (54 k-points) and 14 s (225 k-points) on 4 vCPUs (AMD EPYC).", "Our DFT code, r²SCAN single point with band energies (8 atoms, 120 k-points, bands at 124 k-points): 11 s on 16 vCPUs (AMD EPYC).", "Our DFT code, r²SCAN single point with band energies, 2 runs (8 atoms, bands at 4 k-points): 7 s (96 k-points) and 10 s (120 k-points) on 4 vCPUs (AMD EPYC).", "Our DFT code, HSE06 single point with band energies (8 atoms, 105 k-points, bands at 1 k-point): 61 s on 16 vCPUs (AMD EPYC).", "Our DFT code, r²SCAN DFPT Γ-point phonons, permittivity and Born charges with their ground state (8 atoms, 225 k-points, further k-points of its own for the field's response): 78 s on 16 vCPUs (AMD EPYC).", "pydefect, finite-size charge corrections, 15 runs: 1 to 3 s each on 4 vCPUs (AMD EPYC), summing to 36 s.", "Its runs, timed or not, include those on the perfect crystal, and any on an element, but not those behind its hull of competing phases."]}}